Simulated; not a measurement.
{"formula": "CaHf4N6", "space_group": "Cmcm", "property": "refractive index and optical absorption", "method": {"name": "r²SCAN by independent particles, moved to HSE06's gap, without excitons, local fields, phonons or spin–orbit coupling", "program": "dft", "known_error": "In our tests on 54 crystals with direct gaps over 1.2 eV, it missed the refractive index measured below the gap by 3% on average, while Abbe numbers were about a quarter too high, and absorption near the edge was often only half the measured."}, "notes": ["The onsets share the error of HSE06's gap. In our tests on 150 semiconductors to which it gave 1 to 4 eV, HSE06 missed the measured gap by 0.3 eV on average, and was up to about 1 eV too narrow in ionic ones.", "Coordinates of k are in the reciprocal axes of the conventional cell."], "caution": "Some of these results are doubtful; see the notes after them.", "values": {"refractive_index_at_long_wavelengths": 2.81, "electronic_permittivity": 7.88, "refractive_index_at_589_nm": 3.12, "refractive_index_at_589_nm_by_polarisation": {"along a": 3.28, "along b": 3.22, "along c": 2.85}, "birefringence_at_long_wavelengths": 0.219, "birefringence_at_589_nm": 0.432, "abbe_number": null, "onset_of_direct_absorption_at_1_per_μm_eV": 1.7, "onset_above_band_gap_eV": 0.16, "onset_of_direct_absorption_at_10_per_μm_eV": 2.61, "direct_absorption_at_589_nm_per_μm": 4.7, "efficiency_of_an_ideal_solar_cell_0.5_μm_thick_by_direct_absorption_percent": 25.0}, "structure": {"cell": {"a": 3.177, "b": 10.59, "c": 16.545}, "sites": [["Ca", "4c", 0, 0.1526, 0.25], ["Hf", "8f", 0, 0.103, 0.641], ["Hf", "8f", 0, 0.3683, 0.5484], ["N", "4a", 0, 0, 0], ["N", "4c", 0, 0.8158, 0.25], ["N", "8f", 0, 0.2659, 0.0791], ["N", "8f", 0, 0.4727, 0.6539]], "relaxed_in": "r²SCAN", "starting_structure": "a calculated one from the Alexandria database"}, "ground_state": {"method": "r²SCAN", "program": "dft", "energy_above_hull_meV_per_atom": 0, "magnetic_order": "none"}, "notes_on_the_results": {"notes": ["Every transition is moved up by 0.52 eV, which makes the least direct gap 1.54 eV, as in HSE06. That is also its band gap.", "The transition across r²SCAN's least direct gap, at the zone-boundary point k = (0, 1, 0), is weak: its Kane energy 2|p|²/m is 0.23 eV, as a mean over polarisations (0.70 along a, 0.00 along b and 0.00 along c). The first transition at that point whose mean Kane energy is 1 eV or more lies 1.21 eV higher.", "Some polarisation reaches 1 per μm at 1.57 eV, and at 2.17 eV all of them do, a spread of 0.60 eV. By axis, it is first reached at 1.57 eV along a, 1.93 eV along b and 2.17 eV along c. In between, the strongest absorption falls back to 1.5 per μm, at 1.93 eV.", "Up to 9 eV, the mean ε₂, smoothed by 0.1 eV, has peaks of 3.8 at 2.8 eV, 7.9 at 4.5 eV and 8.3 at 6.1 eV.", "Light of 589 nm lies above the direct gap, so the index there is the real part of a complex one, which we haven't tested and which can change fast with the wavelength. The mean index rises by 0.2239 from 656 to 486 nm, for an Abbe number of 9.5, which doesn't count, since the crystal absorbs at or near those wavelengths.", "Sunlight (AM1.5G) offers 27.4 mA/cm² above the band gap of 1.54 eV, of which a film 500 nm thick on a mirror, with no reflection at its front, absorbs 21.9. With only the radiative loss of a perfect absorber with that gap, a film's efficiency would be 25.0%.", "The remaining notes are on the crystal's structure and ground state.", "At its size, the gap in r²SCAN is typically 20 to 40% too narrow, by our tests, and can be under half the real one."]}, "run_times": {"this_property": ["HSE06 single point with band energies (22 atoms, 54 k-points, bands at 3 k-points): 73 s on 16 vCPUs (AMD EPYC).", "r²SCAN single point with independent-particle optics, 2 runs (22 atoms, 54 k-points): 42 s (1 k-point for the optics, 78 empty bands) and 15 min (112 empty bands, k·p interpolation between the k-points) on 4 vCPUs (AMD EPYC).", "Together these used 84 vCPU-minutes."]}}